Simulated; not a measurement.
{"formula": "LaPdSbO6", "space_group": "P312", "property": "point defect", "of": {"defect": "F on O's site"}, "method": {"name": "r²SCAN supercell at one k-point, searched from several starting structures in PBEsol, corrected for its size, and set against HSE06's band edges", "program": "VASP 6.6.1, with our DFT code for the band edges and the permittivity, and pydefect 0.10.1 for the correction"}, "notes": ["Charges from +1 to −1 were calculated, in a supercell of 72 atoms whose images lie 10.5 Å apart. There, at one mean-value k-point, away from Γ, VASP relaxed eleven defect structures with PBEsol, and then, with r²SCAN, the best at each charge that the defect held. A relaxation stops, often at its first step in the second functional, once it is predicted to gain under 4 meV more in the first or 8 meV in the second, and that gain is counted. One that runs out of steps may have up to 50 meV left. The size correction (after Kumagai and Oba) uses a static permittivity of 12.9 to 15.3 by axis.", "The band edges are HSE06's, by our DFT code, 3.6 eV apart. Aligned by the mean electrostatic potential, HSE06's valence-band top lies 0.92 eV below r²SCAN's, and its conduction-band bottom 0.44 eV above r²SCAN's, whose gap is 2.19 eV with the supercell's settings. These values leave out spin–orbit coupling, which narrows the ground state's gap by 0.05 eV. Unless it is said below, a deep level stays put while those edges move, so its depth changes by that edge's shift.", "Only the nearest neighbours are listed, so longer bonds may be left out.", "The remaining notes are on the crystal's structure and ground state.", "In our tests on compounds of Rh, Ir, Pd, Pt or Au with oxygen or a halogen, the gap in r²SCAN was typically 30 to 50% narrower than HSE06's, which may itself be too wide."], "caution": "Some of these results are doubtful; see the notes after them.", "values": {"stable_charges": null, "transition_levels": null, "formation_energy_with_fermi_level_at_valence_band_top_eV": null, "formation_energy_with_fermi_level_in_mid_gap_eV": null}, "structure": {"cell": {"a": 5.232, "c": 5.237}, "sites": [["La", "1a", 0, 0, 0], ["Pd", "1d", "1/3", "2/3", 0.5], ["Sb", "1f", "2/3", "1/3", 0.5], ["O", "6l", 0.3673, 0.0014, 0.7107]], "relaxed_in": "r²SCAN", "starting_structure": "a calculated one, made by putting other elements into a structure from the Materials Project or the Crystallography Open Database and relaxing it with the learned potential PET-OMat"}, "ground_state": {"method": "r²SCAN", "program": "our DFT code", "energy_above_hull_meV_per_atom": 0, "magnetic_order": "none"}, "notes_on_the_results": {"notes": ["The defect's levels aren't settled, since at a charge of −1 a run didn't finish or didn't settle.", "The study goes on without counting those runs of the defect, so none of the numbers below is settled. As the Fermi level rises through the gap, the defect's charge goes from +1 to 0, then −1. (+1/0) lies 2.05 eV above the valence-band top and 1.50 eV below the conduction-band bottom. (0/−1) lies 2.91 eV above the valence-band top and 0.64 eV below the conduction-band bottom. A missing state could only deepen the donor level.", "At a charge of +1, it has 1 Pd at 2.09 Å, 1 Sb at 2.14 Å and 1 La at 2.57 Å, where O had 1 Sb at 1.99 Å, 1 Pd at 2.00 Å and 1 La at 2.44 Å. At a charge of 0, with one unpaired electron and 64% of the atoms' spin on one Pd, it has 1 Sb at 2.05 Å, 1 Pd at 2.43 Å and 1 La at 2.48 Å, where O had 1 Sb at 1.99 Å, 1 Pd at 2.00 Å and 1 La at 2.44 Å, and lies 0.4 Å off the site. At a charge of −1, it has 1 Sb at 2.02 Å and 1 La at 2.43 Å, where O had 1 Sb at 1.99 Å, 1 Pd at 2.00 Å and 1 La at 2.44 Å (of which 1 Pd is now 2.62 Å away), and lies 0.6 Å off the site.", "Formation energy, not settled: 0.95 eV with the Fermi level in mid-gap (−0.82 eV at the valence-band top and 0.59 eV at the conduction-band bottom), with chemical potentials, counted from the elements at 0 K, of −2.89 eV for F and −0.51 eV for O, in equilibrium with solid LaSbO₄ from the Materials Project, solid LaF₃ from the Materials Project, solid PdO from the Materials Project and solid LaSb₃O₉ from the Materials Project. By these energies the crystal can't form from O₂ at 1000 K and 1 bar (−1.10 eV for O), so the growth that needs the least of that gas is taken, whether or not it is the best. Where the energy is below zero, the defect would form until it had moved the Fermi level.", "At a charge of 0 the defect can capture a hole from the valence-band top, which frees 2.05 eV. Its luminescence isn't settled, since its levels aren't, so these numbers are only for information. The atoms then move, by 3.4 amu^½ Å in mass-weighted distance, and give 1.09 eV to phonons, so the emission peaks at 0.96 eV. Of that relaxation, 0.25 eV is the correction for the cell's size, mostly for the ions' polarisation beyond it. The motion and its forces are only those within the cell. By the forces that set off that motion, the phonons' mean energy is 42 meV, and so the Huang–Rhys factor is 26. That makes the band 0.51 eV wide at half its height in the cold, and 0.62 eV at 300 K. The two states' parabolas cross 0.21 eV up, which is the classical barrier to capture without light. Any error in HSE06's gap passes into these energies.", "At a charge of −1 at least one starting structure didn't settle, or rearranged the whole cell, and is left out."], "on_the_method": {"known_error": "Twenty donors' levels were 0.15 eV from measured ones on average, but the seven deeper than 0.1 eV were 0.4 off and the worst 1.4; formation energies were 0.5 eV off for Schottky and Frenkel pairs, nearly all in halides, and a like calculation of neutral oxygen vacancies was 0.8 eV off."}}, "run_times": {"this_property": ["Our DFT code, r²SCAN single point (9 atoms, 81 k-points): 6 s on 4 vCPUs (AMD EPYC).", "Our DFT code, HSE06 single point with band energies (9 atoms, 81 k-points, bands at 7 k-points): 1.8 min on 16 vCPUs (AMD EPYC).", "Our DFT code, r²SCAN single point with band energies (9 atoms, 6×6×6 k-mesh, bands at 4 k-points): 10 s on 4 vCPUs (AMD EPYC).", "Our DFT code, r²SCAN DFPT Γ-point phonons, permittivity and Born charges with their ground state (9 atoms, 5×5×5 k-mesh, further k-points of its own for the field's response): 99 s on 4 vCPUs (Intel Xeon Platinum 8259CL).", "pydefect, finite-size charge corrections, 11 runs: 2 to 3 s each on 4 vCPUs, summing to 23 s.", "Its runs, timed or not, include those on the perfect crystal, and any on an element, but not those behind its hull of competing phases."]}}